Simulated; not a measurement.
{"formula": "NiFeO3", "space_group": "R3", "property": "electronic permittivity and Born charges", "method": {"name": "HSE06 perturbation theory, with the ions held, on the structure from r²SCAN+U (U = 2.4 eV on Ni and 2.5 eV on Fe), in its magnetic order", "program": "dft", "known_error": "In our tests of HSE06 on 15 magnetic insulators, beside four in which it gave no value or didn't finish, the electronic permittivity was typically 6% from the measured one, and no crystal's mean error was much over 10%, except in two compounds of Eu, whose values were 20 and 51% too high."}, "notes": ["The indices and the reflectance, at normal incidence, hold well below the gap and above the vibrations, and the polarisability is by Clausius and Mossotti's relation. A single permittivity is a mean over directions, and the single index and the reflectance follow from the mean electronic permittivity. The principal indices are listed lowest first, and the birefringence is their spread.", "Tensors have x along a and y in the plane of a and b, and a Born tensor is that of the atom at its site's listed position, with a row for each direction of the field. An element's sites are numbered in the structure's order.", "The structure's stability wasn't tested in HSE06.", "The remaining notes are on the crystal's structure and ground state.", "In our tests on oxides, the gap in r²SCAN with a U missed measured ones by 0.5 eV on average, and was about as often too wide as too narrow.", "r²SCAN+U can choose the wrong magnetic order, or give one to a crystal that really has none."], "caution": "Some of these results are doubtful; see the notes after them.", "values": {"electronic_permittivity": 9.72, "refractive_index": 3.12, "principal_refractive_indices": [3.019, 3.165, 3.165], "birefringence": 0.146, "reflectance_below_the_gap": 0.264, "electronic_polarisability_Å3_per_formula_unit": 8.6, "electronic_permittivity_tensor": [[10.0, 0, 0], [0, 10.0, 0], [0, 0, 9.12]], "born_charges_e": [{"site": "Ni1", "mean": 1.97, "tensor": [[1.49, -0.01, 0], [0.01, 1.49, 0], [0, 0, 2.93]]}, {"site": "Ni2", "mean": 2.31, "tensor": [[1.97, 0.89, 0], [-0.89, 1.97, 0], [0, 0, 2.99]]}, {"site": "Fe1", "mean": 3.94, "tensor": [[5.14, -0.14, 0], [0.14, 5.14, 0], [0, 0, 1.54]]}, {"site": "Fe2", "mean": 4.03, "tensor": [[4.11, -0.3, 0], [0.3, 4.11, 0], [0, 0, 3.87]]}, {"site": "O1", "mean": -1.95, "tensor": [[-1.4, 0.25, -0.56], [0.16, -2.64, 0.06], [-0.63, -0.1, -1.8]]}, {"site": "O2", "mean": -2.13, "tensor": [[-2.96, -0.74, 1.27], [-0.36, -1.47, -0.1], [1.29, 0.14, -1.98]]}]}, "structure": {"cell": {"a": 4.979, "c": 13.539}, "sites": [["Ni", "3a", 0, 0, 0], ["Ni", "3a", 0, 0, 0.2924], ["Fe", "3a", 0, 0, 0.5001], ["Fe", "3a", 0, 0, 0.7983], ["O", "9b", -0.002, 0.7036, 0.893], ["O", "9b", 0.0065, 0.367, 0.0662]], "relaxed_in": "r²SCAN+U (U = 2.4 eV on Ni and 2.5 eV on Fe)", "starting_structure": "a calculated one from the Materials Project"}, "ground_state": {"method": "r²SCAN+U", "program": "dft", "energy_above_hull_meV_per_atom": 93, "magnetic_order": "ferrimagnetic", "kind_of_order_is_decided_in_this_method": false}, "notes_on_the_results": {"notes": ["Where the gap without exact exchange is narrow or closed, as it is here, HSE06's electronic permittivity can be far off.", "The remaining notes are on the crystal's structure and ground state.", "The magnetic order is undecided, since the runs disagree on how the lowest states rank."]}, "run_times": {"this_property": ["HSE06 single point (10 atoms, 98 k-points, spin-polarised): 27 s on 16 vCPUs (AMD EPYC).", "HSE06 DFPT permittivity and Born charges with their ground state (10 atoms, 98 k-points, further k-points of its own for the field's response, spin-polarised): 3.9 min on 16 vCPUs (AMD EPYC).", "Together these used 70 vCPU-minutes."]}}